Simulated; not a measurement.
{"series": "recombinative desorption, as the reaction changes (crystal: Si; face: (001)-2×1; cover of the other sites: H; site: neighbouring atoms of two dimers in one row; a guest atom: with one P atom as the first atom's partner in its dimer)", "what_changes": "the reaction", "about": "These values are gathered from the members' own records, and the series may have further members that aren't given here. A pair of members is compared in the methods that have both. The methods disagree on it if two put it in opposite orders, each by more than any stated margin, and it's otherwise too close to tell if one is within that margin. Signs are counted likewise. A percentage is null where the mean size is within the margin. Agreement between methods doesn't show that they're right.", "quantities": [{"quantity": "the reaction energy, in eV", "methods_and_checks": ["Plane-wave PAW DFT on slabs in the DFT code, with no zero-point terms. A learned potential proposed the structures, r²SCAN+rVV10 converged them, and any other method is a single point on those. This sort of step missed our check against measurements. Against 6 measured barriers to the desorption of H₂ from Si, Ge and diamond, and of HCl and HBr from Ge, with zero-point terms added and the lowest of our mechanisms for each, r²SCAN+rVV10 was off by 0.33 eV on average (15% of their mean size), and too high in 4. On the same structures the error was 0.34 eV (15%) in HSE06-D3(BJ), 0.43 eV (19%) in rev-vdW-DF2, 0.49 eV (21%) in RPBE. Of 8 differences over 0.3 eV between those cases, r²SCAN+rVV10 had the right sign in 8, and was off by 0.63 eV (39%) on average. Most of the references rest on desorption peaks with an assumed prefactor, and are uncertain by about 15%. The largest misses, on diamond, are each for one mechanism. RPBE has no dispersion term, so can put a state that dispersion binds, as it does a large adsorbed molecule, far too high. The methods' agreement is therefore also counted without it."], "members": [{"member": "Cl* + H* → HCl(g), at neighbouring atoms of two dimers in one row (Si–Cl and Si–H)", "r²SCAN+rVV10": 3.21, "HSE06-D3(BJ)": 3.21, "rev-vdW-DF2": 3.14, "RPBE": 2.79}, {"member": "H* + H* → H₂(g), at neighbouring atoms of two dimers in one row (Si–H and Si–H)", "r²SCAN+rVV10": 2.33, "HSE06-D3(BJ)": 2.35, "rev-vdW-DF2": 2.25, "RPBE": 2.1}], "agreement": {"margin": 0.03, "all methods but RPBE": {"on_each_member's_sign": {"agree": 2, "disagree": 0}, "on_each_pair's_order": {"agree": 1, "disagree": 0}}, "all methods": {"on_each_member's_sign": {"agree": 2, "disagree": 0}, "on_each_pair's_order": {"agree": 1, "disagree": 0}}, "HSE06-D3(BJ) against r²SCAN+rVV10": {"on_each_member's_sign": {"agree": 2, "disagree": 0}, "on_each_pair's_order": {"agree": 1, "disagree": 0}, "mean_difference": 0.01, "mean_absolute_difference_as_percent_of_the_mean_size": 0.4, "mean_absolute_difference_in_changes_between_members_as_percent_of_their_mean_size": 2.3}, "rev-vdW-DF2 against r²SCAN+rVV10": {"on_each_member's_sign": {"agree": 2, "disagree": 0}, "on_each_pair's_order": {"agree": 1, "disagree": 0}, "mean_difference": -0.075, "mean_absolute_difference_as_percent_of_the_mean_size": 2.7, "mean_absolute_difference_in_changes_between_members_as_percent_of_their_mean_size": 1.1}, "RPBE against r²SCAN+rVV10": {"on_each_member's_sign": {"agree": 2, "disagree": 0}, "on_each_pair's_order": {"agree": 1, "disagree": 0}, "mean_difference": -0.325, "mean_absolute_difference_as_percent_of_the_mean_size": 11.7, "mean_absolute_difference_in_changes_between_members_as_percent_of_their_mean_size": 21.6}}}]}